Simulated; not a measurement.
{"formula": "NaCa2TcN4", "space_group": "Pmn2_1", "property": "refractive index and optical absorption", "method": {"name": "r²SCAN by independent particles, moved to HSE06's gap, without excitons, local fields, phonons or spin–orbit coupling", "program": "dft", "known_error": "In our tests on 54 crystals with direct gaps over 1.2 eV, it missed the refractive index measured below the gap by 3% on average, while Abbe numbers were about a quarter too high, and absorption near the edge was often only half the measured."}, "notes": ["The onsets share the error of HSE06's gap. In our tests on 150 semiconductors to which it gave 1 to 4 eV, HSE06 missed the measured gap by 0.3 eV on average, and was up to about 1 eV too narrow in ionic ones.", "Coordinates of k are in the reciprocal axes of the conventional cell.", "The remaining notes are on the crystal's structure and ground state.", "The gap in r²SCAN is typically 20 to 30% too narrow, by our tests."], "structure": {"cell": {"a": 7.977, "b": 6.236, "c": 5.169}, "sites": [["Na", "2a", 0, 0.1735, 0], ["Ca", "4b", 0.2432, 0.3088, 0.5002], ["Tc", "2a", 0, 0.8213, 0.4477], ["N", "2a", 0, 0.1021, 0.5374], ["N", "2a", 0, 0.8171, 0.1053], ["N", "4b", 0.1951, 0.6852, 0.5352]], "relaxed_in": "r²SCAN", "starting_structure": "a calculated one from the Alexandria database"}, "values": {"refractive_index_at_long_wavelengths": 2.32, "electronic_permittivity": 5.4, "refractive_index_at_589_nm": 2.49, "refractive_index_at_589_nm_by_polarisation": {"along a": 2.52, "along b": 2.51, "along c": 2.43}, "birefringence_at_long_wavelengths": 0.077, "birefringence_at_589_nm": 0.094, "abbe_number": 9.7, "onset_of_direct_absorption_at_1_per_μm_eV": 3.29, "onset_above_band_gap_eV": 0.08, "onset_of_direct_absorption_at_10_per_μm_eV": 3.38, "direct_absorption_at_589_nm_per_μm": 0, "efficiency_of_an_ideal_solar_cell_0.5_μm_thick_by_direct_absorption_percent": 2.3}, "ground_state": {"method": "r²SCAN", "program": "dft", "energy_above_hull_meV_per_atom": 0, "magnetic_order": "none"}, "notes_on_the_results": {"notes": ["Every transition is moved up by 0.72 eV, which makes the least direct gap 3.29 eV, as in HSE06. The band gap in HSE06 is 3.20 eV, and without phonons nothing is absorbed between the two.", "The transition across r²SCAN's least direct gap, at the zone-boundary point k = (0.5, 0.5, 0.5), is weak: its Kane energy 2|p|²/m is 0.30 eV, as a mean over polarisations (0.02 along a, 0.44 along b and 0.45 along c). Several states lie at each end, and the Kane energy is summed over those at one end. The first transition at that point whose mean Kane energy is 1 eV or more lies 0.19 eV higher. But absorption is strong just above that gap, so the transition across the least direct gap doesn't describe the edge.", "Up to 10 eV, the mean ε₂, smoothed by 0.1 eV, has peaks of 7.9 at 4.0 eV and 7.6 at 7.4 eV."]}, "run_times": {"this_property": ["HSE06 single point with band energies (16 atoms, 54 k-points, bands at 7 k-points): 17 s on 16 vCPUs (AMD EPYC).", "r²SCAN single point with independent-particle optics (16 atoms, 72 k-points, 36-point k-mesh for the optics, 147 bands, k·p interpolation between the k-points): 80 s on 4 vCPUs (Intel Xeon).", "r²SCAN single point with independent-particle optics (16 atoms, 72 k-points, 1 k-point for the optics, 57 empty bands): 38 s on 4 vCPUs (Intel Xeon).", "Together these used 12 vCPU-minutes."]}}